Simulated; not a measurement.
{"formula": "C24H30Cl4N4O2", "space_group": "P-1", "property": "band gap", "method": {"name": "HSE06, without phonons or spin–orbit coupling, but for the values that name the coupling", "program": "dft", "known_error": ""}, "notes": ["HSE06's band edges were sought on its k-mesh, at points where the ground state's bands lie at or near their edges, and where its own levels pointed to a narrower gap. So a place that symmetry doesn't fix is usually taken from those bands, and is only rough.", "Coordinates of k are in the reciprocal axes of the conventional cell."], "structure": {"cell": {"a": 8.846, "b": 8.949, "c": 9.556, "alpha": 64.07, "beta": 77.95, "gamma": 68.9}, "sites": [["C", "2i", 0.0101, 0.0258, 0.2905], ["C", "2i", 0.0414, 0.0379, 0.4227], ["C", "2i", 0.0877, 0.0959, 0.1459], ["C", "2i", 0.1549, 0.1225, 0.4044], ["C", "2i", 0.1805, 0.4504, 0.9001], ["C", "2i", 0.1989, 0.1788, 0.1323], ["C", "2i", 0.2035, 0.5441, 0.6122], ["C", "2i", 0.2334, 0.1923, 0.2606], ["C", "2i", 0.2558, 0.5365, 0.7427], ["C", "2i", 0.3713, 0.6183, 0.7219], ["C", "2i", 0.3732, 0.7105, 0.4468], ["C", "2i", 0.4304, 0.7062, 0.5724], ["H", "2i", 0.0606, 0.0875, 0.0445], ["H", "2i", 0.0756, 0.0384, 0.7031], ["H", "2i", 0.0592, 0.4537, 0.8888], ["H", "2i", 0.1135, 0.4847, 0.6189], ["H", "2i", 0.1764, 0.5138, 0.9765], ["H", "2i", 0.1852, 0.134, 0.5027], ["H", "2i", 0.2213, 0.6325, 0.3728], ["H", "2i", 0.2851, 0.1974, 0.9065], ["H", "2i", 0.319, 0.2593, 0.2477], ["H", "2i", 0.3486, 0.6981, 0.0559], ["H", "2i", 0.3936, 0.2561, 0.9909], ["H", "2i", 0.386, 0.8516, 0.905], ["H", "2i", 0.4124, 0.6166, 0.8223], ["H", "2i", 0.4122, 0.7785, 0.3272], ["H", "2i", 0.4815, 0.2267, 0.4494], ["O", "2i", 0.4367, 0.7327, 0.9803], ["N", "2i", 0.2632, 0.6295, 0.4704], ["N", "2i", 0.2751, 0.2611, 0.9799], ["Cl", "2i", 0.1522, 0.6225, 0.2001], ["Cl", "2i", 0.3262, 0.1036, 0.7407]], "relaxed_in": "r²SCAN+rVV10", "starting_structure": "a measured one from the Crystallography Open Database"}, "values": {"band_gap_eV": 3.6, "gap_type": "indirect, but nearly direct", "valence_top_at": "zone-boundary point k = (0.5, 0.5, 0)", "conduction_bottom_at": "near k = (0.27, 0.07, 0.43)", "least_direct_gap_eV": 3.63, "least_direct_gap_at": "zone-boundary point k = (0, 0, 0.5)", "band_gap_with_spin_orbit_eV": 3.6}, "ground_state": {"method": "r²SCAN+rVV10", "program": "dft", "energy_above_hull_meV_per_atom": 176, "band_gap_eV": 2.83, "magnetic_order": "none"}, "notes_on_the_results": {"notes": ["Spin–orbit coupling doesn't change the gap in r²SCAN on this structure, and so is taken not to change HSE06's."]}, "run_times": {"this_property": ["HSE06 single point with band energies (64 atoms, 18 k-points, bands at 8 k-points): 41 s on 32 vCPUs (Intel Xeon).", "r²SCAN single point, 2 runs (64 atoms): 14 s (18 k-points) and 23 s (80 k-points) on 16 vCPUs (Intel Xeon).", "r²SCAN single point with band energies, 2 runs (64 atoms, 18 k-points): 19 s (bands at 52 k-points) and 60 s (bands at 97 k-points) on 16 vCPUs (Intel Xeon).", "r²SCAN+SOC single point with band energies (64 atoms, 18 k-points, with a search for the band edges over many further k-points): 23 s on 16 vCPUs (Intel Xeon).", "Together these used 59 vCPU-minutes.", "Of these, the runs added for a study of the band edges with spin–orbit coupling (methods run: r²SCAN, r²SCAN+SOC) used 37 vCPU-minutes.", "A calculation may also rest on runs that weren't added for it."]}}